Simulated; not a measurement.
{"material": "amorphous Ta₇₄Ti₂₆ oxide", "nominal_atomic_percent": {"O": 70.33, "Ta": 21.96, "Ti": 7.72}, "how_its_cells_were_made": "The learned potential PET-MAD-S 1.6 cooled 6 melts of about 100 atoms (starting temperature 4000 to 4400 K) at 88 to 96 K/ps, with its pressure corrected to DFT's, to 45% of their starting temperature, and then to 300 K in a few ps. VASP, in r²SCAN+rVV10 without spin, then relaxed each glass's atoms and volume at 0 K. Springs kept the hot anions from pairing. So fast a quench leaves more disorder than a real glass has, and the composition may really crystallise or unmix.", "cell": "Number 4 of 6. One cell's values scatter about the glass's.", "atoms_in_the_cell": {"O": 71, "Ta": 22, "Ti": 8}, "structure": {"method": "A learned potential's quench, last relaxed in r²SCAN+rVV10 by our DFT code.", "cubic_cell_side_angstrom": 11.233, "positions_angstrom": {"O": [[6.87, 4.06, 1.88], [5.77, 2.12, 0.54], [11.17, 4.51, 0.52], [0.88, 5.4, 9.19], [5.62, 5.57, 5.37], [2.77, 10.08, 4.33], [6.67, 10.87, 11.07], [5.4, 8.37, 4.46], [7.13, 1.65, 3.16], [6.61, 4.7, 10.61], [9.99, 6.77, 10.32], [9.32, 5.92, 8.08], [8.74, 10.6, 9.93], [8.15, 6.17, 0.64], [0.81, 6.47, 3.83], [10.1, 1.52, 9.86], [1.14, 4.0, 2.98], [6.27, 0.66, 7.76], [1.39, 7.87, 0.09], [0.16, 0.52, 4.78], [1.95, 5.69, 1.23], [3.21, 5.25, 4.27], [11.12, 8.88, 9.27], [0.94, 2.81, 10.29], [4.33, 5.77, 2.14], [3.21, 7.51, 5.31], [2.91, 3.63, 9.24], [0.88, 7.12, 6.97], [3.66, 8.51, 10.46], [8.67, 8.56, 0.55], [7.63, 3.93, 4.72], [5.57, 2.44, 5.8], [1.2, 1.65, 7.5], [7.74, 3.7, 7.43], [3.31, 1.26, 10.69], [9.6, 4.76, 2.82], [1.01, 10.73, 2.39], [5.35, 7.11, 0.24], [9.29, 11.1, 2.23], [8.96, 3.92, 10.05], [3.07, 1.18, 5.52], [5.3, 4.34, 7.77], [1.33, 0.15, 9.67], [4.33, 10.14, 6.85], [3.23, 8.36, 2.12], [2.72, 5.14, 6.87], [3.0, 3.49, 0.69], [6.95, 10.05, 2.19], [10.11, 8.94, 6.19], [0.04, 1.8, 1.39], [9.74, 2.17, 3.62], [3.72, 1.35, 8.04], [10.68, 10.79, 7.74], [7.86, 9.86, 7.67], [3.83, 2.71, 2.82], [10.63, 10.11, 0.24], [0.29, 4.94, 5.89], [3.89, 0.09, 1.94], [10.69, 7.15, 1.73], [7.48, 1.86, 9.69], [10.49, 3.44, 7.95], [7.06, 7.06, 9.4], [5.77, 9.59, 9.06], [8.77, 2.63, 1.01], [3.28, 5.79, 10.32], [5.36, 11.05, 4.78], [6.52, 6.6, 3.0], [8.9, 1.18, 7.14], [8.28, 10.74, 4.83], [1.7, 9.91, 6.78], [4.46, 6.98, 8.23]], "Ta": [[10.98, 5.19, 7.69], [1.77, 6.1, 5.36], [6.87, 11.15, 3.67], [10.75, 8.1, 0.15], [8.32, 3.33, 3.12], [1.72, 4.53, 10.72], [4.87, 6.57, 4.08], [2.91, 4.3, 2.54], [5.29, 7.94, 9.6], [10.79, 0.75, 2.87], [10.8, 10.95, 9.72], [3.79, 5.13, 8.34], [8.37, 5.84, 9.92], [4.82, 0.81, 6.61], [8.81, 2.56, 8.4], [0.28, 8.85, 7.41], [1.5, 0.51, 6.11], [4.05, 1.77, 1.05], [9.03, 10.56, 6.57], [8.31, 10.3, 0.69], [3.19, 7.25, 0.58], [6.47, 5.85, 1.3]], "Ti": [[7.0, 10.99, 9.25], [7.26, 3.05, 11.17], [2.33, 1.74, 9.15], [10.49, 2.82, 0.08], [6.38, 3.96, 6.16], [4.05, 9.25, 5.34], [11.19, 5.47, 2.39], [2.68, 10.1, 2.55]]}}, "density": {"method": "The volume that VASP's r²SCAN+rVV10 gave after the learned potential's quench.", "known_error": "It was 4% from the measured density (root mean square) in 45 oxide glasses and dense films.", "g_per_cm3": 6.44}, "thermal_conductivity": {"method": "Calculated by the harmonic theory of Allen and Feldman, in r²SCAN+rVV10 without spin, by our plane-wave PAW DFT code. That relaxed the cell's atoms again at its volume, to 0.003 eV/Å, and found its force constants by perturbation theory, at 500 eV and Γ. They were interpolated to 4×4×4 wavevectors, with the long-ranged forces of the Born charges. A mode's diffusivity sums its couplings to the others by the heat flux, and we gave that sum's delta function a Gaussian's standard deviation of 1.1 meV, which is four spacings of the lower half of the modes. The modes have Bose–Einstein statistics, and the structure is frozen at every temperature. Anharmonicity, the long free paths of sound waves, any electrons' heat and a film's interfaces are left out.", "known_error": "It usually reads low, and it failed its check on films. For about 55 bulk oxide glasses at room temperature, it gave a median 0.8 of the measured value, and 0.65 to 1.1 for eight in ten. About a quarter of those were measured as diffusivities, which we multiplied by our own heat capacities. For 19 oxide and nitride films the median was 0.8 too, but that range was 0.5 to 1.6, and it predicted the changes between one laboratory's films no better than assuming none. In–Zn and In–Ga–Zn oxides read 0.45 to 0.75, and no oxide of Hf or Zr could be checked. Other temperatures are nearly unchecked, and the cold values can be much lower still, as Si₃N₄'s was at 100 K.", "cautions": ["Some of these results are doubtful; see the notes after them."], "at_300_k_w_per_m_k": 0.66, "along_x_y_and_z_at_300_k_w_per_m_k": [0.692, 0.624, 0.666], "by_temperature_w_per_m_k": {"100 K": 0.348, "150 K": 0.47, "200 K": 0.555, "250 K": 0.616, "300 K": 0.66, "400 K": 0.718, "500 K": 0.752, "600 K": 0.773}, "notes_on_the_results": {"cautions": ["In this cell, some interpolated modes away from Γ are imaginary, and are left out."]}}, "dielectric_response": {"method": "Perturbation theory in r²SCAN+rVV10 by our DFT code, on a shifted 2×2×2 mesh, with the ions' part from the harmonic modes at Γ. One soft mode can dominate that part in a cell.", "known_error": "These weren't themselves checked against measurements. In 356 oxide cells both constants were a median 2% above those of a method in VASP, whose static constant erred by about 25% against measured oxides. That one was 1.6 to 1.8 times too high for five of nine films with much La or Zr, and only 0.4 to 0.6 of the four highest measured constants, those of Nb₂O₅, SrTa₂O₆, LaLuO₃ and a bismuth borate.", "electronic_dielectric_constant": 4.3, "static_dielectric_constant": 18.8, "mean_born_charges_e": {"O": -2.45, "Ta": 5.95, "Ti": 5.39}}, "run_times": ["r²SCAN+rVV10 relaxation, perturbation theory with a field and Allen–Feldman sums in our DFT code (101 atoms): 720 s on 16 vCPUs (AMD EPYC)."]}